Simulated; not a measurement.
{"subject": "Diffusion of one Al adatom on Al(111) with Bi in a quarter of its top layer", "series": ["Adatoms on Al(111) with Bi in a quarter of its top layer, in which the adatom changes", "Al adatoms on Al(111), with a solute in a quarter of its top layer, in which the solute changes"], "substrate": "The cell has Al₆₀Bi₄ and one adatom, in 11.28 × 11.28 Å at 60°, and is 22.4 Å high. It was cut from the fcc crystal (a = 3.990 Å in r²SCAN+rVV10), with close-packed rows along x, and its lowest 32 atoms are held. The added element's arrangement is a chosen model, p(2×2), and wasn't compared with others, such as mixed, clustered or misfitted ones. The clean slab was relaxed in each semilocal method, also from one random shake, which found nothing lower by over 0.02 eV. No other reconstruction was tried, whatever the real face does.", "method": {"r²SCAN+rVV10": "Plane-wave PAW in the DFT code, with a cutoff of 450 eV (the middle of a smooth one), 3 × 3 k-points centred on Γ, Gaussian smearing of 0.15 eV extrapolated to zero, and a dipole correction. Sites and saddles were run without spin, unless a test of each found a lower magnetic state. Each site and saddle is converged to 0.03 eV/Å on DFT's own forces, and each saddle's DFT curvature along its path is negative or nearly zero, unless a doubt says otherwise. Forces had an SCF tolerance of 1e-6 eV an atom, which is looser than the default. Each energy had the default, and the program's search for lower electronic states.", "PBEsol": "Converged in the same way at its own lattice constant (+0.6%), with a cutoff of 420 eV. Its points began at r²SCAN+rVV10's, and it had no search of its own for other sites or paths.", "RPBE": "Converged in the same way at its own lattice constant (+1.9%), with a cutoff of 420 eV. r²SCAN+rVV10's points didn't give its barriers, so it had a search of its own, from those paths.", "search": "The learned potential PET-MAD-S v1.6.0, corrected to this case's 70 r²SCAN+rVV10 points, proposed the structures. From 8 unlike places it found 4 sites and traced 7 paths between sites, and 6 exchanges with one surface atom, of which DFT followed the lowest if it came within about 0.6 eV of the hops. Every energy here is DFT's, but which sites a saddle joins, and the stability of each point in other directions, rest on that corrected potential.", "left_out": "The energies have no zero-point or thermal part, and no spin–orbit coupling. The cell is neutral, and the surface has no defects but those named."}, "known_errors": ["No measurement on a strained, capped, alloyed or partly covered metal was compared. Against 87 measured barriers on flat faces, mostly of metals, r²SCAN+rVV10's median error is 26% (0.08 eV), more often too high than too low, which misses our mark of 20%. Between cases that share an adatom or a substrate and differ by over 0.1 eV, it has the right order in 169 of 186 pairs, with a mean error of 47% of the mean difference. The measurements have errors too, and those of different laboratories sometimes differ severalfold. On the 67 that all three have, the median errors are 25% in r²SCAN+rVV10, 26% in PBEsol and 19% in RPBE.", "Against 26 measured adsorption energies of metal atoms, nearly all on metals, r²SCAN+rVV10's median error is 26% (0.53 eV; always guessing the measured median gives 15%), and it binds too strongly in 21. That misses our mark of 10%.", "A harder search from other starts, begun on another potential, was made for 24 random cases of this sort. It changed none of 31 barriers by over 0.03 eV, and 2 more had a value in only one of the searches. Rearranged structures are only met by chance, and it met one over 0.1 eV below the usual search's lowest in 1 of those cases. In one its lowest site was 1.6 eV (20%) higher.", "In 15 random cases on flat metals, two more layers with a finer k-mesh and more vacuum changed barriers by a mean of 0.01 eV (2% of their mean size) and at most 0.03 eV, and adsorption energies by a mean of 0.04 eV (1% or less of their mean size) and at most 0.14 eV. In 1 case the larger cell gave no barrier. In one more the two cells' lowest sites were unlike structures, 2.8 eV apart.", "In 11 random cases on flat metals, a wider cell changed barriers by a mean of 0.01 eV (3% of their mean size) and at most 0.07 eV, and adsorption energies by a mean of 0.04 eV (1% of their mean size) and at most 0.11 eV. In one more the two cells' lowest sites were unlike structures, 1.1 eV apart."], "meanings": "An adsorption energy is from the clean slab and the free atom, and is negative where the atom binds. A barrier for hopping is the highest saddle on the lowest route that was found from the adatom's lowest site to a copy of it, less that site's energy. A structure counts as rearranged, and not as a site, if an atom of the slab has left its place, or if the adatom lies over 2 Å below where it would touch the slab from above (by covalent radii). In an exchange the adatom takes a surface atom's place, and that atom becomes the adatom. Its barrier also counts from the lowest site.", "doubts": ["Some of these results are doubtful; see the notes after them."], "energies_eV": {"barrier for hopping, in the easiest direction": {"RPBE": 0.571}, "barrier for exchange with a surface atom": {"r²SCAN+rVV10": 0.276, "PBEsol": 0.396, "RPBE": 0.27}, "adsorption energy": {"r²SCAN+rVV10": -2.819, "PBEsol": -3.005, "RPBE": -2.455}, "energy after an exchange, from the adatom's lowest site": {"r²SCAN+rVV10": -1.055}, "adsorption energy in the rearranged structure": {"r²SCAN+rVV10": -4.032}}, "not_found": ["r²SCAN+rVV10 has no barrier for hopping in the easiest direction, as it didn't converge on a saddle at the top of the path."], "agreement_between_methods": ["The adsorption energy spans 0.550 eV among these 3 methods, or 20% of their mean size.", "They agree on the sign of each energy that more than one of them gives."], "routes_in_r²SCAN+rVV10": {"barrier for exchange with a surface atom": "On the corrected potential the Bi atom that is pushed out ends 6.5 Å from where the adatom was."}, "sites_and_saddles_in_r²SCAN+rVV10": {"lowest site": {"place": "an fcc hollow (above no atom of the second layer)", "nearest_neighbours_A": "3 Al at 2.75, 1 Bi at 3.21, 1 Bi at 3.22, 1 Bi at 3.23", "height_over_the_clean_slab's_outermost_atom_A": 0.94, "most_displaced_atom_of_the_slab": "Bi, by 0.20 Å", "adatom's_Bader_charge_e": 0.14, "adatom's_Hirshfeld_moment_muB": 0.0, "change_in_the_work_function_eV": 0.01, "atoms_around_the_adatom_A": "Al 0.00 0.00 0.00; Al 1.42 -0.82 -2.20; Al 0.00 1.64 -2.20; Al -1.42 -0.82 -2.20; Bi -2.69 1.55 -0.82; Bi 0.00 -3.11 -0.82; Bi 2.70 1.56 -0.83"}, "saddle of the exchange": {"energy_over_the_lowest_site_eV": 0.276, "nearest_neighbours_A": "1 Al at 2.61, 1 Al at 2.63, 1 Bi at 3.02, 1 Bi at 3.37", "height_over_the_clean_slab's_outermost_atom_A": 0.88, "most_displaced_atom_of_the_slab": "Bi, by 1.16 Å, with its neighbours 1 Al at 2.83, 2 Al at 2.91, 1 Al at 3.02 Å", "adatom's_Bader_charge_e": 0.27, "adatom's_Hirshfeld_moment_muB": 0.0, "change_in_the_work_function_eV": 0.08, "adatom's_rough_share_of_the_motion_along_the_path": 0.48, "atoms_around_the_adatom_A": "Al 0.00 0.00 0.00; Al 1.37 0.18 -2.22; Al -1.54 0.40 -2.10; Bi -0.59 -2.95 -0.26; Bi 2.32 2.36 -0.62; Al -0.14 2.78 -2.07; Al -2.78 -2.16 -2.01; Al 2.83 -2.11 -2.13"}, "end of the exchange": {"energy_over_the_lowest_site_eV": -1.055, "nearest_neighbours_A": "2 Al at 2.76, 2 Al at 2.78, 1 Al at 2.79, 4 Al at 2.82", "height_over_the_clean_slab's_outermost_atom_A": -1.24, "most_displaced_atom_of_the_slab": "Bi, by 3.40 Å, with its neighbours 2 Al at 2.80, 1 Al at 2.82 Å", "adatom's_Hirshfeld_moment_muB": 0.0, "change_in_the_work_function_eV": 0.05, "atoms_around_the_adatom_A": "Al 0.00 0.00 0.00; Al 1.39 2.38 0.04; Al -1.39 2.38 0.04; Al 1.40 -0.82 -2.26; Al -1.40 -0.82 -2.26; Al 0.00 1.62 -2.27; Al 2.82 0.01 0.05; Al -2.82 0.01 0.05; Al -1.50 -2.39 0.12; Al 1.50 -2.39 0.12; Al 0.00 -3.26 -2.12; Al 2.82 1.64 -2.22; Al -2.82 1.64 -2.22; Bi 0.00 -3.23 2.33"}, "other site 1": {"energy_over_the_lowest_site_eV": 0.014, "place": "an hcp hollow (above an atom of the second layer)", "nearest_neighbours_A": "1 Al at 2.68, 2 Al at 2.71, 1 Bi at 3.01, 1 Bi at 3.55", "height_over_the_clean_slab's_outermost_atom_A": 0.86, "most_displaced_atom_of_the_slab": "Bi, by 0.30 Å", "adatom's_Bader_charge_e": 0.12, "adatom's_Hirshfeld_moment_muB": 0.0, "change_in_the_work_function_eV": 0.02, "atoms_around_the_adatom_A": "Al 0.00 0.00 0.00; Al -1.50 0.84 -2.06; Al 1.40 0.96 -2.11; Al -0.15 -1.71 -2.10; Bi 2.52 -1.47 -0.72; Bi -0.07 3.45 -0.81; Bi -3.10 -1.73 -0.81"}, "other site 2": {"energy_over_the_lowest_site_eV": 0.081, "nearest_neighbours_A": "3 Bi at 2.86, 3 Al at 2.90", "height_over_the_clean_slab's_outermost_atom_A": 1.19, "most_displaced_atom_of_the_slab": "Bi, by 0.90 Å, with its neighbours 1 Al at 2.86, 1 Al at 2.91, 2 Al at 2.94 Å", "adatom's_Bader_charge_e": 0.6, "adatom's_Hirshfeld_moment_muB": 0.0, "change_in_the_work_function_eV": -0.05, "atoms_around_the_adatom_A": "Al 0.00 0.00 0.00; Bi 2.09 -1.82 -0.69; Bi 0.53 2.72 -0.69; Bi -2.62 -0.90 -0.69; Al -1.27 1.10 -2.36; Al 1.60 0.55 -2.36; Al -0.32 -1.66 -2.36"}, "rearranged structure": {"energy_over_the_lowest_site_eV": -1.213, "nearest_neighbours_A": "2 Al at 2.76, 1 Bi at 2.77, 1 Al at 2.84, 1 Al at 2.85, 3 Al at 2.86, 2 Al at 2.99", "height_over_the_clean_slab's_outermost_atom_A": -1.11, "most_displaced_atom_of_the_slab": "Bi, by 1.96 Å, with its neighbours 1 Al at 2.77, 2 Al at 2.78 Å", "adatom's_Bader_charge_e": 0.45, "adatom's_Hirshfeld_moment_muB": 0.0, "change_in_the_work_function_eV": 0.04, "atoms_around_the_adatom_A": "Al 0.00 0.00 0.00; Al 1.35 -2.40 -0.12; Al 2.76 0.03 -0.12; Bi -1.50 0.87 2.16; Al -1.47 -2.43 -0.12; Al 1.37 2.49 -0.12; Al -1.47 -0.75 -2.33; Al -0.08 1.66 -2.33; Al 1.32 -0.76 -2.42; Al -2.99 -0.02 -0.01; Al -1.48 2.60 -0.01; Al -0.07 -3.23 -2.38; Al 2.76 1.68 -2.38; Al -2.90 1.67 -2.28"}}, "in_the_other_searches": {"RPBE": {"lowest site": {"place": "an hcp hollow (above an atom of the second layer)", "nearest_neighbours_A": "2 Al at 2.76, 1 Al at 2.79, 1 Bi at 3.08, 1 Bi at 3.09", "size_of_the_adatom's_moment_muB": 0.0}, "saddle of the easiest hop": {"place": "the site atop an atom", "nearest_neighbours_A": "1 Al at 2.74, 2 Bi at 3.02", "size_of_the_adatom's_moment_muB": 0.0}}}, "clean_surface": {"work_function_eV": {"r²SCAN+rVV10": 4.15, "PBEsol": 4.11, "RPBE": 3.92}}, "free_atom": {"moment_muB": {"r²SCAN+rVV10": 1.0, "PBEsol": 1.0, "RPBE": 1.0}}, "notes_on_the_results": {"doubts": ["The search in RPBE ended with a site or path that DFT hadn't converged and that might change a barrier.", "RPBE converged on a lower saddle than the one given, which the search's last paths don't include, so it may have missed a lower route.", "RPBE converged on a lower minimum than the one given, which the search's last paths don't include, so it may have missed a lower site.", "The search met a structure in which the atom has gone beneath the surface, or displaced or reacted with its atoms, and which is 1.21 eV lower in r²SCAN+rVV10 and 1.00 eV lower in RPBE. So any barriers are those of a metastable adatom, and the barrier to that structure, which wasn't calculated, may be lower.", "In r²SCAN+rVV10 and RPBE a path between sites that is lower than the hop leads down into a rearranged structure, on the corrected potential. It wasn't counted as a hop, so the atom may well sink or react before it hops, and no rates are given."]}, "run_times": ["r²SCAN+rVV10 relaxation of a bulk metal in the DFT code (1 atoms): 7 s on 8 vCPUs (AMD EPYC).", "r²SCAN+rVV10 relaxation of a clean slab (64 atoms): 96 s on 16 vCPUs (AMD EPYC).", "search for sites and paths on the learned potential PET-MAD-S v1.6.0 (65 atoms): 514 s on 8 vCPUs (AMD EPYC).", "r²SCAN+rVV10 single points that steer the search in the DFT code, 9 runs (65 atoms): 14 to 91 s each on 16 vCPUs (AMD EPYC, Intel Xeon).", "search for sites and paths on the learned potential PET-MAD-S v1.6.0, corrected to the DFT points so far, 25 runs (65 atoms): 366 to 2,909 s each on 8 vCPUs (AMD EPYC, Intel Xeon).", "r²SCAN+rVV10 points that settle a minimum, and its search for lower states, in the DFT code, 5 runs (65 atoms): 147 to 925 s each on 16 vCPUs (AMD EPYC, Intel Xeon).", "r²SCAN+rVV10 points that settle a saddle, and its search for lower states, in the DFT code, 6 runs (65 atoms): 50 to 270 s each on 16 vCPUs (AMD EPYC, Intel Xeon).", "r²SCAN+rVV10 single point of a clean slab, with the search for lower states, in the DFT code (64 atoms): 138 s on 16 vCPUs (AMD EPYC).", "r²SCAN+rVV10 states of a free atom in the DFT code (1 atoms): 222 s on 8 vCPUs (AMD EPYC).", "PBEsol relaxation of a bulk metal in the DFT code (1 atoms): 5 s on 8 vCPUs (AMD EPYC).", "PBEsol relaxation of a clean slab, 2 runs (64 atoms): 11 to 61 s each on 16 vCPUs (AMD EPYC, Intel Xeon).", "PBEsol single point of a clean slab, with the search for lower states, in the DFT code (64 atoms): 86 s on 16 vCPUs (Intel Xeon).", "PBEsol states of a free atom in the DFT code (1 atoms): 65 s on 8 vCPUs (AMD EPYC).", "PBEsol points that settle a minimum, and its search for lower states, in the DFT code (65 atoms): 166 s on 16 vCPUs (Intel Xeon).", "PBEsol points that settle a saddle, and its search for lower states, in the DFT code (65 atoms): 201 s on 16 vCPUs (Intel Xeon).", "RPBE relaxation of a bulk metal in the DFT code (1 atoms): 6 s on 8 vCPUs (AMD EPYC).", "RPBE relaxation of a clean slab, 2 runs (64 atoms): 11 to 145 s each on 16 vCPUs (AMD EPYC, Intel Xeon).", "RPBE single point of a clean slab, with the search for lower states, in the DFT code (64 atoms): 98 s on 16 vCPUs (AMD EPYC).", "RPBE states of a free atom in the DFT code (1 atoms): 41 s on 8 vCPUs (AMD EPYC).", "RPBE points that settle a minimum, and its search for lower states, in the DFT code, 8 runs (65 atoms): 93 to 193 s each on 16 vCPUs (AMD EPYC, Intel Xeon).", "RPBE points that settle a saddle, and its search for lower states, in the DFT code, 22 runs (65 atoms): 32 to 312 s each on 16 vCPUs (AMD EPYC, Intel Xeon).", "RPBE single points that steer the search in the DFT code, 13 runs (65 atoms): 12 to 53 s each on 16 vCPUs (AMD EPYC, AMD EPYC 9755, Intel Xeon, Intel Xeon 6975P-C).", "search for sites and paths on the learned potential PET-MAD-S v1.6.0, corrected to the DFT points so far, 15 runs (65 atoms): 965 to 2,693 s each on 16 vCPUs (AMD EPYC, Intel Xeon).", "RPBE points that settle a saddle, and its search for lower states, in the DFT code, 21 runs (65 atoms): 23 to 71 s each on one H100.", "RPBE points that settle a minimum, and its search for lower states, in the DFT code, 8 runs (65 atoms): 28 to 51 s each on one H100.", "RPBE single points that steer the search in the DFT code, 9 runs (65 atoms): 9 to 21 s each on one H100.", "r²SCAN+rVV10 points that settle a minimum, and its search for lower states, in the DFT code, 2 runs (65 atoms): 22 to 43 s each on one H100.", "r²SCAN+rVV10 points that settle a saddle, and its search for lower states, in the DFT code, 3 runs (65 atoms): 31 to 44 s each on one H100.", "PBEsol points that settle a saddle, and its search for lower states, in the DFT code (65 atoms): 41 s on one H100.", "PBEsol points that settle a minimum, and its search for lower states, in the DFT code (65 atoms): 31 s on one H100."]}